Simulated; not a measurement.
{"formula": "LiPaO3", "space_group": "Pnma", "property": "band gap", "method": {"name": "HSE06, without phonons or spin–orbit coupling, but for the values that name the coupling", "program": "dft", "known_error": "In our three tests on gaps that end in an empty f level, HSE06 without spin–orbit coupling lay 0 to 1.1 eV above the measured optical gap."}, "notes": ["The change that spin–orbit coupling makes to the gap is from HSE06 made self-consistent with it.", "The remaining notes are on the crystal's structure and ground state.", "Few compounds of Pa have been made, so a missing competing phase is likelier than usual."], "structure": {"cell": {"a": 5.745, "b": 7.362, "c": 5.175}, "sites": [["Li", "4a", 0, 0, 0], ["Pa", "4c", 0.0958, 0.25, 0.4734], ["O", "4c", 0.4395, 0.25, 0.6428], ["O", "8d", 0.1688, 0.5686, 0.6768]], "relaxed_in": "r²SCAN", "starting_structure": "a calculated one from the Alexandria database"}, "values": {"band_gap_eV": 4.4, "gap_type": "direct", "valence_top_at": "Γ", "conduction_bottom_at": "Γ", "least_direct_gap_eV": 4.4, "band_gap_with_spin_orbit_eV": 4.21, "least_direct_gap_with_spin_orbit_eV": 4.21}, "ground_state": {"method": "r²SCAN", "program": "dft", "energy_above_hull_meV_per_atom": 55, "band_gap_eV": 3.13, "band_gap_with_spin_orbit_eV": 2.9, "magnetic_order": "none"}, "notes_on_the_results": {"notes": ["The remaining notes are on the crystal's structure and ground state.", "The crystal lies 55 meV per atom above another structure of this formula, one from our own calculations in space group Cmcm."]}, "run_times": {"this_property": ["HSE06 single point with band energies, 2 runs (20 atoms): 58 s (24 k-points, bands at 2 k-points) and 2.1 min (36 k-points, bands at 9 k-points) on 16 vCPUs (Intel Xeon).", "HSE06+SOC single point with band energies (20 atoms, 24 k-points, bands at 2 k-points): 5.8 min on 16 vCPUs (Intel Xeon).", "Together these used 2.3 vCPU-hours."]}}